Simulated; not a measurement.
{"formula": "BaRh2Ga3", "space_group": "Cmcm", "property": "relaxed structure and formation energy", "method": {"name": "r²SCAN", "program": "dft", "known_error": "On alloys and other crystals with few anions or none in our tests, it missed measured formation enthalpies by 0.05 eV per atom and volumes by 1.5% on average. Its competing phases and elements may have used any of our builds. Put on one zero, their energies agreed within 0.13 meV per atom in nine of ten, but about one magnetic run in fifty ended in another state."}, "notes": ["A learned potential took the relaxation's first steps, and DFT finished it. No distortion of lower symmetry was looked for, except any that an order of spins or orbitals brings, so the crystal may be unstable against one.", "The hull is built from a list of measured and predicted phases of these elements, in the same method. Most of those were relaxed by a learned potential and then loosely by DFT, which in a few left the potential's cell as it was.", "In our tests the cohesive energies of 22 transition metals missed by 0.4 eV per atom on average, and a compound carries its elements' errors in proportion.", "The states at the Fermi level are averaged over about 0.1 eV.", "A label such as Ga1 counts that element's sites, in the structure's order.", "The formation energy is relative to bcc Ba, fcc Rh and α-Ga.", "Our list of phases has no other structure of this formula, so none was compared."], "structure": {"cell": {"a": 10.67, "b": 7.692, "c": 5.684}, "sites": [["Ba", "4c", 0, 0.151, 0.25], ["Rh", "8e", 0.3091, 0, 0], ["Ga", "4c", 0, 0.5787, 0.25], ["Ga", "8g", 0.1998, 0.7805, 0.25]], "relaxed_in": "r²SCAN", "before_relaxation": {"source": "a calculated one from the Open Quantum Materials Database", "space_group": "Cmcm", "cell": {"a": 10.704, "b": 7.815, "c": 5.735}, "sites": [["Ba", "4c", 0, 0.153, 0.25], ["Rh", "8e", 0.3075, 0, 0], ["Ga", "4c", 0, 0.5741, 0.25], ["Ga", "8g", 0.1987, 0.781, 0.25]]}}, "values": {"formation_energy_eV_per_atom": -0.721, "energy_above_hull_meV_per_atom": 0, "cohesive_energy_eV_per_atom": 4.29, "band_gap_eV": 0.0, "states_at_fermi_level_per_eV_per_atom": 0.39, "unenhanced_sommerfeld_coefficient_mJ_per_K2_per_mol_of_atoms": 0.93, "density_g_per_cm3": 7.86, "volume_Å3_per_atom": 19.44, "magnetic_order": "none", "dimensions_of_bonding": 3, "is_polar": false, "nearest_neighbours_Å": {"Rh–Ga": 2.5, "Ba–Ga": 3.29}, "neighbours": {"Ba": "11 Ga at 3.29 to 3.59 Å, 8 Rh (4 at 3.66 and 4 at 3.77 Å) and 2 Ba at 3.67 Å", "Rh": "6 Ga (2 at 2.50, 2 at 2.56 and 2 at 2.59 Å), 2 Rh at 2.84 Å and 4 Ba (2 at 3.66 and 2 at 3.77 Å)", "Ga1": "4 Rh at 2.56 Å, 4 Ga (2 at 2.64 and 2 at 3.09 Å) and 3 Ba (1 at 3.29 and 2 at 3.52 Å)", "Ga2": "4 Rh (2 at 2.50 and 2 at 2.59 Å), 3 Ga (1 at 2.64 and 2 at 3.07 Å) and 4 Ba (1 at 3.35, 1 at 3.56 and 2 at 3.59 Å)"}, "lowest_mixture_of_other_formulas": [{"formula": "BaRh2Ga2", "space_group": "Fddd", "share_of_atoms": 0.417, "formation_energy_eV_per_atom": -0.747, "structure_is_by_analogy": true}, {"formula": "RhGa", "space_group": "Pm-3m", "share_of_atoms": 0.333, "formation_energy_eV_per_atom": -0.727, "structure_is_from": "the Materials Project"}, {"formula": "BaGa2", "space_group": "P6/mmm", "share_of_atoms": 0.25, "formation_energy_eV_per_atom": -0.577, "structure_is_from": "the Materials Project"}], "energy_above_that_mixture_meV_per_atom": -22}, "notes_on_the_results": {"notes": ["The relaxed crystal is itself among the listed phases, one from OQMD.", "No lower state came from starting with parallel spins."]}, "run_times": {"relaxation_and_ground_state": ["The learned potential PET-MAD, first guess at the structure, which DFT may not use (12 atoms): 15 s on 4 vCPUs (AMD EPYC).", "r²SCAN single point, 4 runs (12 atoms): from 14 s (144 k-points, light settings) to 21 s (144 k-points, spin-polarised, light settings) on 4 vCPUs (AMD EPYC), summing to 73 s.", "r²SCAN single point (12 atoms, 420 k-points): 9 s on 16 vCPUs (AMD EPYC).", "r²SCAN relaxation (12 atoms, 180 k-points, 5 steps): 12 s on 16 vCPUs (AMD EPYC).", "r²SCAN single point with band energies (12 atoms, 192 k-points, bands at 173 k-points): 20 s on 16 vCPUs (AMD EPYC).", "Together these used 17 vCPU-minutes."]}}